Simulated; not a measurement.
{"formula": "SrAg2SnSe3S", "space_group": "P1", "property": "electric field gradients and quadrupole couplings", "method": {"name": "r²SCAN+rVV10", "program": "dft", "known_error": "In our tests on 74 crystals, 83 quadrupole couplings of various elements lay typically 10% from the measured ones, and within 25% four times in five, though small ones can be far off."}, "notes": ["The gradients are for atoms at rest. Vzz is the tensor's principal value of largest size. A coupling is the size of eQVzz/h, for the isotope's tabulated quadrupole moment Q (Stone, IAEA, INDC(NDS)-0833, 2021). A site's number counts its element's sites in the structure's order.", "Spin–orbit coupling is left out, which can move the gradients at and beside Sn. In our tests it moved some heavy elements' by next to nothing, and Bi's in Bi₂Se₃ by over half.", "The remaining notes are on the crystal's structure and ground state.", "r²SCAN+rVV10 puts Cu's and Ag's filled d levels too high, so such a compound's gap is typically 0.6 to 1.1 eV too narrow, and can close."], "caution": "Some of these results are doubtful; see the notes after them.", "values": {"sites": {"Ag1": {"Vzz_1e21_V_per_m2": -12.5, "asymmetry": 0.66}, "Ag2": {"Vzz_1e21_V_per_m2": -12.5, "asymmetry": 0.86}, "Sr": {"Vzz_1e21_V_per_m2": -1.96, "asymmetry": 0.35, "isotope": "87Sr", "quadrupole_coupling_size_MHz": 14.5, "highest_NQR_line_MHz": 2.39}, "Sn": {"Vzz_1e21_V_per_m2": -1.45, "asymmetry": 0.85}, "Se1": {"Vzz_1e21_V_per_m2": 25.9, "asymmetry": 0.67}, "Se2": {"Vzz_1e21_V_per_m2": 26.0, "asymmetry": 0.62}, "Se3": {"Vzz_1e21_V_per_m2": 26.0, "asymmetry": 0.63}, "S": {"Vzz_1e21_V_per_m2": 11.2, "asymmetry": 0.68, "Vzz_axis": "towards a neighbouring Sn", "isotope": "33S", "quadrupole_coupling_size_MHz": 18.7, "highest_NQR_line_MHz": 10.1}}}, "structure": {"cell": {"a": 6.435, "b": 6.463, "c": 6.484, "alpha": 104.26, "beta": 111.33, "gamma": 113.18}, "sites": [["Ag", "1a", 0, 0, 0], ["Ag", "1a", 0.0037, 0.6145, 0.647], ["Sr", "1a", 0.5048, 0.8215, 0.3325], ["Sn", "1a", 0.4916, 0.3194, 0.8288], ["Se", "1a", 0.4995, 0.9376, 0.854], ["Se", "1a", 0.5004, 0.3449, 0.4483], ["Se", "1a", 0.9067, 0.7069, 0.2103], ["S", "1a", 0.1046, 0.2967, 0.8168]], "relaxed_in": "r²SCAN+rVV10", "starting_structure": "a calculated one from the Open Quantum Materials Database"}, "ground_state": {"method": "r²SCAN+rVV10", "program": "dft", "energy_above_hull_meV_per_atom": 19, "magnetic_order": "none"}, "notes_on_the_results": {"notes": ["By Löwdin's projections, S's p orbital along the axis of Vzz holds 1.37 electrons, and the two across it 1.71 each on average. These counts move charge from anions to cations, so they compare only between sites with like neighbours, and to about 0.03 electron. In our tests such counts followed large changes of a gradient, but not always those of about 10%.", "Where the asymmetry is near 1, Vzz's sign and axis say little."]}, "run_times": {"this_property": ["r²SCAN+rVV10 single point with electric field gradients (8 atoms, 6×6×6 k-mesh): 17 s on 16 vCPUs (AMD EPYC).", "r²SCAN+rVV10 single point (8 atoms, 6×6×6 k-mesh): 21 s on 16 vCPUs (AMD EPYC).", "Together these used 10 vCPU-minutes."]}}